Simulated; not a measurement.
{"step": "CH3CH2CH3* → CH3CH2CH2* + H*", "face": "TiN(100)", "about": "Part of a network of reactions for the thermal atomic layer deposition of TiN on itself. The slab was cut from the crystal at rev-vdW-DF2's lattice (a = 4.230 Å), and is 6.4 Å thick, with its lowest 50% of atoms held and N and Ti outermost. In rev-vdW-DF2 it had the lowest surface energy of 6 endings with the film's own formula, of 6 low-index faces that aren't polar, each in its smallest cell. In rev-vdW-DF2's tests of this slab with Cl, CO and an adatom, a finer k-mesh than the energies' moved an energy of adsorption by up to 0.03 eV (1.4%), a wider cell (where the site was the same) by 0.010 eV (0.5%), and more held layers by 0.12 eV (6.2%), where the percentages are of those energies' mean size. Its low work function can bring the program's warning of density in the vacuum, but 7.5 Å more vacuum moved the energies of NH₃, NH₂ and Br by under 0.001 eV (0.1% of their binding). Vibrations are taken on a rigid slab, so by the reduced mass the stretch of a bond to one of its N, other than H's, can be a quarter or more too low.", "method": "Plane-wave PAW DFT in our DFT code. rev-vdW-DF2 made the structures and vibrations, from starts that learned potentials proposed, and r²SCAN+rVV10, optB88-vdW and RPBE are single points on those structures. optB88-vdW is close kin to rev-vdW-DF2, so their agreement shows little, and RPBE has no dispersion, so it binds large fragments too weakly. A star marks what is adsorbed. Each fragment is alone in its cell on a clean face, where a film that grows is crowded and rough. Energies are electronic, with no zero-point energy unless they say so. The slab is Ti48N48, with its lowest 48 atoms held, in a cell of 1.07 nm² by 25 Å, with a dipole correction. Its k-mesh is 2×2 shifted for structures and 3×3 for energies, which are extrapolated from a Gaussian smearing of 0.2 eV. Each energy had a search for lower electronic states. rev-vdW-DF2's also tested for a magnet, and the other methods have spin only where it found one. Wavenumbers are with the slab held still, so by the reduced mass the stretch of a bond to one of its atoms is too low, by up to about half where that atom is much the lighter. Reactants and products are each at their lowest found, and apart, from runs that aren't among those timed here. Free molecules and solids were relaxed in rev-vdW-DF2 too, in cells and meshes of their own, and each method has one cutoff for them and the slab. Atoms count as bonded within 1.22 times the sum of their covalent radii plus 0.1 Å, and hollows of different stacking aren't told apart.", "search": "The learned potential PET-MAD began 18 scans and 40 guesses with the bonds half made, and refined the lowest, which it also tried at 24 other places. Another learned potential climbed from 32 copies of the lowest tops. DFT tried 4 of the lowest paths, and a lower one may exist. Moves between sites and conformers are taken to be faster than the step. One calculator jumped between all these structures, which is the likely cause of any warning on its trajectory's energy.", "known_errors": ["Against 15 barriers of small molecules on Ru, Rh, Ir and NiAl, derived from measurements (three are those of functionals that match molecular beams, one of them RPBE), the mean absolute error was 0.41 eV (46% of the mean size) in rev-vdW-DF2, 0.50 (55%) in r²SCAN+rVV10, 0.35 (39%) in optB88-vdW and 0.16 (18%) in RPBE. On average rev-vdW-DF2 put the 7 from the gas 0.56 eV (77%) too low, the 5 splittings on the surface 0.29 eV (31%) too low and the 3 recombinations 0.28 eV (22%) too high. In rev-vdW-DF2, 29 differences between them of over 0.2 eV (0.87 on average) were 58% off, and 86% had the right sign. So rev-vdW-DF2 missed our pass mark (0.2 eV and 25%, with differences under 50% off and 85% right in sign). RPBE met it. Trends between faces are barely tested. No measured case had a halogen, a precursor or a large ligand, or was on Mo or a silicide.", "A random 162 steps were searched again on PET-MAD alone, about three times as hard and from another seed. In rev-vdW-DF2 its top was over 0.1 eV lower (about 14% of a typical barrier) in 24, and that much higher in 11. Only 10 of the lower ones were converged saddles that lead to the products, and those were at most 0.5 eV lower.", "As a test of the program alone, VASP made r²SCAN+rVV10 single points on the same structures for 1099 steps of smaller fragments without spin. Its barriers differed from our DFT code's by a mean 0.004 eV (0.6% of their mean size), and by at most 0.03."], "outcome": "The top is a saddle that was converged on DFT's forces, with a negative curvature along its mode. DFT relaxations from its two sides gave the structures before and after it. Those could stop at 0.05 eV/Å, so either may be a shelf and no true minimum.", "top_above_the_reactants_eV": {"rev-vdW-DF2": 1.49, "r²SCAN+rVV10": 1.48, "optB88-vdW": 1.56, "RPBE": 1.77, "range": "0.29 eV, 18% of their mean size (0.08 eV without RPBE)"}, "top_above_the_free_molecule_eV": {"rev-vdW-DF2": 1.14, "r²SCAN+rVV10": 1.05, "optB88-vdW": 1.11, "RPBE": 2.0, "range": "0.95 eV, 72% of their mean size (0.09 eV without RPBE)", "signs": "agree"}, "reaction_energy_eV": {"rev-vdW-DF2": 1.1, "r²SCAN+rVV10": 0.85, "optB88-vdW": 0.99, "RPBE": 1.24, "range": "0.39 eV, 37% of their mean size (0.25 eV without RPBE)", "signs": "agree"}, "rates": {"about": "By transition-state theory, at kT/h over the highest in free energy of the top and the two sides, with no tunnelling, diffusion or count of equivalent paths. Where two fragments meet, a constant is per site, and is to be multiplied by both coverages. The adsorbate's atoms vibrate harmonically on a rigid slab, with imaginary modes and those under 50 cm⁻¹ raised to that, which understates the entropy of what is loosely bound.", "°C": [200, 300, 400], "forward": {"rev-vdW-DF2_zero_point_change_to_the_top_eV": -0.15, "rev-vdW-DF2_prefactor_over_the_top_at_300_°C_per_s": "4.5e+11", "log10_rate_constant_per_s": {"rev-vdW-DF2": [-2.7, -0.2, 1.6], "r²SCAN+rVV10": [-2.6, -0.1, 1.7], "optB88-vdW": [-3.4, -0.8, 1.1], "RPBE": [-5.6, -2.6, -0.5], "range": [3.0, 2.5, 2.2], "range_without_RPBE": [0.8, 0.7, 0.6]}}, "backward": {"rev-vdW-DF2_zero_point_change_to_the_top_eV": 0.03, "rev-vdW-DF2_prefactor_over_the_top_at_300_°C_per_s": "5.2e+12", "log10_rate_constant_per_s": {"rev-vdW-DF2": [8.1, 8.9, 9.5], "r²SCAN+rVV10": [5.6, 6.9, 7.7], "optB88-vdW": [6.3, 7.4, 8.2], "RPBE": [6.7, 7.7, 8.5], "range": [2.5, 2.0, 1.8], "range_without_RPBE": [2.5, 2.0, 1.8]}}, "from_the_gas": {"about": "Of an ideal gas that is trapped at every collision, and then either leaves or takes this step, on 15 sites a nm².", "collisions_per_site_and_s_at_10_Pa": [12000.0, 11000.0, 10000.0], "log10_chance_per_collision": {"rev-vdW-DF2": [-14.9, -12.8, -11.4], "r²SCAN+rVV10": [-13.8, -12.0, -10.6], "optB88-vdW": [-14.5, -12.5, -11.1], "RPBE": [-23.9, -20.3, -17.7], "range": [10.1, 8.3, 7.1], "range_without_RPBE": [1.1, 0.8, 0.8]}}}, "in_rev-vdW-DF2": {"apart": {"CH3CH2CH3*": "no bond to the slab", "CH3CH2CH2*": "C to 1 Ti", "H*": "H to 1 Ti"}, "along_the_path": {"before": {"eV_against_the_top_on_the_structures_mesh": -1.48, "parting_C8–H10_Å": 1.11, "bonded": "no bond to the slab"}, "top": {"eV_against_the_top_on_the_structures_mesh": 0.0, "parting_C8–H10_Å": 1.64, "bonded": "C to 1 Ti; H to 1 N and 1 Ti"}, "after": {"eV_against_the_top_on_the_structures_mesh": -0.08, "parting_C8–H10_Å": 2.1, "bonded": "C to 1 Ti; H to 1 N"}}, "at_the_top": {"bonds_to_the_slab_Å": {"C8–Ti(s)": [2.36], "H10–N(s)": [1.2], "H10–Ti(s)": [1.95]}, "own_bonds_Å": {"C1–C5": 1.53, "C5–C8": 1.53}, "bader_charge_e": -0.14, "bader_charges_e": {"C1": 0.03, "C5": 0.07, "C8": -0.35}, "work_function_eV": {"clean": 3.17, "with_it": 3.24}, "d_band_centre_of_the_bonded_atoms_when_clean_eV": 0.79, "largest_move_of_a_slab_atom_Å": 0.14, "wavenumbers_cm-1": "786i 48 74 87 174 202 278 332 406 673 750 859 902 946 1036 1060 1118 1173 1253 1310 1344 1370 1405 1427 1440 1596 2866 2874 2889 2914 2924 2957 2999", "structure_Å": "C1 0.00 0.00 3.13; H2 0.78 0.22 3.87; H3 -0.86 0.65 3.33; H4 0.43 0.33 2.16; C5 -0.39 -1.48 3.13; H6 -0.56 -1.78 4.18; H7 0.47 -2.07 2.78; C8 -1.62 -1.80 2.28; H9 -1.85 -2.88 2.35; H10 -1.76 -0.69 1.07; H11 -2.51 -1.30 2.70; Ti(s) -1.46 -2.26 -0.03; N(s) -1.90 -0.08 0.06"}}, "notes": ["In RPBE the reactant lies above the free molecule at this structure, so that method's rates here mean little.", "No barrier was sought between the gas and its adsorbed state."], "run_times": ["a search for a fragment's poses with the learned potential PET-MAD (107 atoms): 434 s on 16 vCPUs (AMD EPYC).", "a search for a step's saddles with the learned potential PET-MAD (107 atoms): 1,116 s on 16 vCPUs (AMD EPYC).", "rev-vdW-DF2 search for a saddle and its ends in our DFT code, with the learned potential PET-MAD choosing the steps, 2 runs (107 atoms): 475 to 1,930 s each on 16 vCPUs (AMD EPYC, Intel Xeon).", "rev-vdW-DF2 relaxation of a slab in our DFT code (96 atoms): 72 s on 16 vCPUs (Intel Xeon).", "rev-vdW-DF2 single point on a slab in our DFT code, with a search for lower electronic states, 3 runs (96 to 107 atoms): 53 to 453 s each on 16 vCPUs (AMD EPYC, Intel Xeon).", "r²SCAN+rVV10 single point on a slab in our DFT code, with a search for lower electronic states, 2 runs (96 to 107 atoms): 141 to 552 s each on 16 vCPUs (AMD EPYC, Intel Xeon).", "optB88-vdW single point on a slab in our DFT code, with a search for lower electronic states, 2 runs (96 to 107 atoms): 53 to 66 s each on 16 vCPUs (AMD EPYC).", "RPBE single point on a slab in our DFT code, with a search for lower electronic states, 2 runs (96 to 107 atoms): 51 to 125 s each on 16 vCPUs (AMD EPYC, Intel Xeon).", "searches for saddles and their ends with a learned potential, and not DFT (107 atoms): 23 s on one shared H100.", "rev-vdW-DF2 force constants of an adsorbate by finite differences in our DFT code, 2 runs (107 atoms): 512 to 1,520 s each on 16 vCPUs (AMD EPYC, Intel Xeon)."]}